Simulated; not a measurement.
{"formula": "CaSn(H2PO2)6", "space_group": "R-3", "property": "electronic permittivity and Born charges", "method": {"name": "HSE06 perturbation theory, with the ions held, on the structure from r²SCAN+rVV10", "program": "dft", "known_error": "In our tests of HSE06 on 19 crystals without moments, the electronic permittivity was typically 2% from the measured one, and at worst 35% too low, but no tested crystal was molecular or hydrogen-bonded."}, "notes": ["The indices and the reflectance, at normal incidence, hold well below the gap and above the vibrations, and the polarisability is by Clausius and Mossotti's relation. A single permittivity is a mean over directions, and the single index and the reflectance follow from the mean electronic permittivity. The principal indices are listed lowest first, and the birefringence is their spread.", "Tensors have x along a and y in the plane of a and b, and a Born tensor is that of the atom at its site's listed position, with a row for each direction of the field. An element's sites are numbered in the structure's order.", "The structure's stability wasn't tested in HSE06.", "The values leave out spin–orbit coupling.", "The remaining notes are on the crystal's structure and ground state.", "The gap in r²SCAN+rVV10 is typically 20 to 30% too narrow, by our tests."], "structure": {"cell": {"a": 11.644, "c": 9.729}, "sites": [["Ca", "3a", 0, 0, 0], ["Sn", "3b", 0, 0, 0.5], ["H", "18f", 0.0071, 0.3636, 0.9445], ["H", "18f", 0.0375, 0.5123, 0.3157], ["P", "18f", 0.0332, 0.8121, 0.7174], ["O", "18f", 0.0496, 0.8691, 0.8585], ["O", "18f", 0.0581, 0.1654, 0.3819]], "relaxed_in": "r²SCAN+rVV10", "starting_structure": "a measured one from the Crystallography Open Database"}, "values": {"electronic_permittivity": 2.5, "refractive_index": 1.58, "principal_refractive_indices": [1.57, 1.57, 1.602], "birefringence": 0.032, "reflectance_below_the_gap": 0.051, "electronic_polarisability_Å3_per_formula_unit": 30.3, "electronic_permittivity_tensor": [[2.47, 0, 0], [0, 2.47, 0], [0, 0, 2.57]], "born_charges_e": [{"site": "Ca", "mean": 2.59, "tensor": [[2.35, 0.05, 0], [-0.05, 2.35, 0], [0, 0, 3.08]]}, {"site": "Sn", "mean": 4.05, "tensor": [[3.8, -0.63, 0], [0.63, 3.8, 0], [0, 0, 4.55]]}, {"site": "H1", "mean": -0.18, "tensor": [[-0.16, -0.04, -0.03], [-0.03, -0.2, -0.04], [0.02, -0.03, -0.19]]}, {"site": "H2", "mean": -0.18, "tensor": [[-0.17, 0.01, 0.01], [0.03, -0.18, -0.07], [0, -0.02, -0.2]]}, {"site": "P", "mean": 2.38, "tensor": [[2.34, -0.16, 0.5], [-0.44, 1.88, -0.18], [0.71, 0.23, 2.92]]}, {"site": "O1", "mean": -1.47, "tensor": [[-1.18, 0.17, 0.08], [0.22, -1.21, -0.29], [0.16, -0.5, -2.01]]}, {"site": "O2", "mean": -1.66, "tensor": [[-1.74, 0.38, -0.66], [0.38, -1.44, 0.57], [-0.77, 0.44, -1.79]]}]}, "ground_state": {"method": "r²SCAN+rVV10", "program": "dft", "energy_above_hull_meV_per_atom": 63, "magnetic_order": "none"}, "run_times": {"this_property": ["HSE06 single point (32 atoms, 2×2×2 k-mesh): 8 s on 16 vCPUs (AMD EPYC).", "HSE06 DFPT permittivity and Born charges with their ground state (32 atoms, 2×2×2 k-mesh, further k-points of its own for the field's response): 34 s on 16 vCPUs (AMD EPYC).", "Together these used 11 vCPU-minutes."]}}